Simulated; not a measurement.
{"formula": "BaCu2SnSeS3", "space_group": "P1", "property": "infrared spectrum", "method": {"name": "r²SCAN+rVV10, from the harmonic vibrations at Γ and the Born charges, with the response to a field in r²SCAN", "program": "dft", "known_error": "In our tests of r²SCAN on 200 measured infrared and Raman lines of 41 crystals, half of the frequencies were within 1.6% and nine in ten within 7%, soft ones worst, but no intensity was compared with a measurement."}, "notes": ["By symmetry, the optical modes are 21A, seen in both Raman and infrared spectra.", "Only a few kinds of bond are examined in naming a mode's motion, so it may also stretch others.", "The lines are at their harmonic, transverse frequencies. Stability away from Γ wasn't calculated. Intensities are areas, averaged over directions and for a mole of the formula as it's written. A relative one has the largest as 100. Only the main shares of the kinetic energy are given.", "The values leave out spin–orbit coupling.", "The remaining notes are on the crystal's structure and ground state.", "r²SCAN+rVV10 puts Cu's and Ag's filled d levels too high, so such a compound's gap is typically 0.6 to 1.1 eV too narrow, and can close."], "caution": "Some of these results are doubtful; see the notes after them.", "structure": {"cell": {"a": 6.273, "b": 6.442, "c": 6.338, "alpha": 60.68, "beta": 60.45, "gamma": 79.04}, "sites": [["Ba", "1a", 0, 0, 0], ["Cu", "1a", 0.1981, 0.6132, 0.6552], ["Cu", "1a", 0.7738, 0.3732, 0.4918], ["Sn", "1a", 0.4936, 0.4932, 0.0094], ["Se", "1a", 0.4927, 0.8483, 0.5853], ["S", "1a", 0.1379, 0.4909, 0.4174], ["S", "1a", 0.5048, 0.1598, 0.9288], ["S", "1a", 0.8502, 0.4955, 0.0648]], "relaxed_in": "r²SCAN+rVV10", "starting_structure": "a calculated one from the Open Quantum Materials Database"}, "values": {"infrared_active_lines": 21, "strongest_line_cm-1": 299, "its_intensity_km_per_mol": 258, "total_intensity_km_per_mol": 1433, "highest_polar_longitudinal_frequency_cm-1": 375, "lines": [{"frequency_cm-1": 47, "symmetry": "A", "relative_intensity": 2, "raman_active": true, "kinetic_energy": "Ba 49%, Cu 26%"}, {"frequency_cm-1": 55, "symmetry": "A", "relative_intensity": 4, "raman_active": true, "kinetic_energy": "Cu 33%, Ba 32%, Se 21%"}, {"frequency_cm-1": 65, "symmetry": "A", "relative_intensity": 0, "raman_active": true, "kinetic_energy": "Cu 81%"}, {"frequency_cm-1": 76, "symmetry": "A", "relative_intensity": 2, "raman_active": true, "kinetic_energy": "Cu 39%, Sn 30%, Se 20%"}, {"frequency_cm-1": 83, "symmetry": "A", "relative_intensity": 4, "raman_active": true, "kinetic_energy": "Cu 70%"}, {"frequency_cm-1": 89, "symmetry": "A", "relative_intensity": 6, "raman_active": true, "kinetic_energy": "Ba 51%, Cu 32%"}, {"frequency_cm-1": 100, "symmetry": "A", "relative_intensity": 6, "raman_active": true, "kinetic_energy": "Sn 31%, Cu 28%, Ba 22%"}, {"frequency_cm-1": 130, "symmetry": "A", "relative_intensity": 8, "raman_active": true, "kinetic_energy": "Sn 30%, Cu 29%, S 23%"}, {"frequency_cm-1": 136, "symmetry": "A", "relative_intensity": 30, "raman_active": true, "kinetic_energy": "Se 48%, Ba 29%, S 19%"}, {"frequency_cm-1": 143, "symmetry": "A", "relative_intensity": 25, "raman_active": true, "kinetic_energy": "S 61%"}, {"frequency_cm-1": 147, "symmetry": "A", "relative_intensity": 4, "raman_active": true, "kinetic_energy": "Cu 59%, Sn 19%, S 18%"}, {"frequency_cm-1": 159, "symmetry": "A", "relative_intensity": 38, "raman_active": true, "kinetic_energy": "S 80%"}, {"frequency_cm-1": 175, "symmetry": "A", "relative_intensity": 97, "raman_active": true, "kinetic_energy": "S 80%"}, {"frequency_cm-1": 202, "symmetry": "A", "relative_intensity": 16, "raman_active": true, "kinetic_energy": "Se 47%, Cu 32%", "motion": "stretches Cu–Se"}, {"frequency_cm-1": 233, "symmetry": "A", "relative_intensity": 35, "raman_active": true, "kinetic_energy": "Se 55%, Sn 20%, Cu 15%"}, {"frequency_cm-1": 284, "symmetry": "A", "relative_intensity": 15, "raman_active": true, "kinetic_energy": "S 79%, Cu 17%", "motion": "stretches Cu–S"}, {"frequency_cm-1": 299, "symmetry": "A", "relative_intensity": 100, "raman_active": true, "kinetic_energy": "S 80%", "motion": "stretches Cu–S"}, {"frequency_cm-1": 309, "symmetry": "A", "relative_intensity": 44, "raman_active": true, "kinetic_energy": "S 79%, Cu 17%", "motion": "stretches Cu–S"}, {"frequency_cm-1": 324, "symmetry": "A", "relative_intensity": 28, "raman_active": true, "kinetic_energy": "S 87%"}, {"frequency_cm-1": 347, "symmetry": "A", "relative_intensity": 72, "raman_active": true, "kinetic_energy": "S 84%, Sn 15%"}, {"frequency_cm-1": 371, "symmetry": "A", "relative_intensity": 20, "raman_active": true, "kinetic_energy": "S 86%", "motion": "stretches Cu–S"}]}, "ground_state": {"method": "r²SCAN+rVV10", "program": "dft", "energy_above_hull_meV_per_atom": 34, "magnetic_order": "none"}, "notes_on_the_results": {"notes": ["The second strongest line, at 175 cm⁻¹, is 97% as strong as the strongest, so a small error could make them change places.", "The Born charges, as means over directions and each element's atoms, are 2.75 for Ba, 0.53 for Cu, 3.11 for Sn, −1.75 for Se and −1.73 for S. A line's dipole needn't follow from the mean Born charges, since their principal values run from 0.10 to 0.93 for Cu, from 2.49 to 3.62 for Sn, from −2.17 to −1.36 for Se and from −2.25 to −1.08 for S.", "The remaining notes are on the crystal's structure and ground state.", "The crystal's relaxation moved far from the starting structure."]}, "run_times": {"this_property": ["r²SCAN+rVV10 finite-difference Γ-point phonons with their ground state (8 atoms, 5×5×5 k-mesh): 3.3 min on 16 vCPUs (AMD EPYC).", "r²SCAN DFPT permittivity and Born charges with their ground state (8 atoms, 5×5×5 k-mesh, further k-points of its own for the field's response): 1.9 min on 16 vCPUs (AMD EPYC).", "Together these used 82 vCPU-minutes."]}}